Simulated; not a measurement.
{"formula": "KNa4GaO4", "space_group": "Pbca", "property": "orbital make-up of the electronic states", "method": {"name": "r²SCAN, with Löwdin's projections of the states", "program": "our DFT code", "known_error": "In our tests on 61 crystals, our DFT code and VASP agreed within 0.05 eV on a centre and 1 point on a share nine times in ten, but another choice of orbitals often changes a share by 10 to 60% of itself, and typically moves a centre by 0.1 eV, or by 0.3 for an early metal's d and 0.7 for a metal's p."}, "notes": ["Our DFT code projects the states on free atoms' orbitals, made orthogonal by Löwdin's method, and our own script averages over energy, so counts and shares are approximate.", "A shell's centre is the mean energy of the middle 80% of its filled states, over all its element's atoms, and its marks are the means around their 10% and 90% points. Its count includes its share of the bonds, so a formally empty shell has one too.", "What a shell has below the lowest energy that is counted, as in the 2s bands of N, O and F, is left out, so its count can be short.", "Energies are from the valence-band top, and states are counted down to −12 eV, or −17 for K 3p and Ga 4s. A shell may have gaps between its marks, so its centre is a mean and needn't be a level. Weight in a distant band can pull a mark far out, and the centre too.", "The shares of the highest filled and the lowest empty state are means over any states that are degenerate with them. Those within 0.3 eV can differ, since a flatter band nearby can outweigh that state.", "The remaining notes are on the crystal's structure and ground state.", "The gap in r²SCAN is typically 20 to 30% too narrow, by our tests."], "caution": "Some of these results are doubtful; see the notes after them.", "values": {"filled_shells": {"K 3p": {"electrons_per_atom": 6.0, "centre_eV": -12.43, "lower_mark_eV": -12.7, "upper_mark_eV": -12.1}, "Ga 4s": {"electrons_per_atom": 0.7, "centre_eV": -7.29, "lower_mark_eV": -16.8, "upper_mark_eV": -4.1}, "Ga 4p": {"electrons_per_atom": 0.9, "centre_eV": -2.0, "lower_mark_eV": -4.6, "upper_mark_eV": -1.7}, "O 2p": {"electrons_per_atom": 5.2, "centre_eV": -0.81, "lower_mark_eV": -2.6, "upper_mark_eV": -0.1}}, "shares_within_0.3_eV_of_the_valence_band_top_percent": {"O 2p": 96, "the rest": 4}, "shares_within_0.3_eV_of_the_conduction_band_bottom_percent": {"O 2p": 5, "Ga 4s": 2, "the rest": 92}, "shares_of_the_highest_filled_state_percent": {"O 2p": 96, "the rest": 3}, "shares_of_the_lowest_empty_state_percent": {"Ga 4s": 2, "O 2p": 2, "the rest": 96}}, "structure": {"cell": {"a": 5.936, "b": 18.667, "c": 10.432}, "sites": [["K", "8c", 0.0902, 0.0036, 0.1559], ["Na", "8c", 0.0674, 0.7484, 0.0744], ["Na", "8c", 0.0774, 0.6778, 0.3249], ["Na", "8c", 0.0964, 0.0668, 0.4436], ["Na", "8c", 0.1084, 0.1444, 0.6959], ["Ga", "8c", 0.2018, 0.1285, 0.9628], ["O", "8c", 0.1113, 0.6253, 0.5366], ["O", "8c", 0.1634, 0.5496, 0.8853], ["O", "8c", 0.201, 0.636, 0.1335], ["O", "8c", 0.2084, 0.7098, 0.8706]], "relaxed_in": "r²SCAN", "starting_structure": "a calculated one from the Materials Project"}, "ground_state": {"method": "r²SCAN", "program": "our DFT code", "energy_above_hull_meV_per_atom": 0, "magnetic_order": "none"}, "notes_on_the_results": {"notes": ["The highest energy at which K 3p holds most of the states is −12.22 eV, and the next band begins 0.05 eV above that.", "The rest of the states lies in shells that aren't named, such as most elements' outer s, or in no orbital, as between the atoms. At the conduction-band bottom it is so large that the named shells are a poor description. Most metals' empty p shells aren't projected on, so their neighbours' counts and shares take in part of that weight."]}, "run_times": {"this_property": ["Our DFT code, r²SCAN single point with density of states (80 atoms, 45 k-points, 180-point k-mesh for the density of states): 6.3 min on 16 vCPUs (Intel Xeon)."]}}